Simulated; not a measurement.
{"formula": "FeCuP", "space_group": "P4/nmm", "property": "optical response and colour of a metal", "method": {"name": "r²SCAN", "program": "dft", "known_error": "In our tests on 21 metals, its reflectance near 633 nm missed the measured one by 4 percentage points in the median, but by 19 to 28 in copper, TiN and AuAl₂, and in an earlier test by 38 in VN."}, "notes": ["The spectrum is that of independent particles, without local fields or spin–orbit coupling. The free electrons' damping isn't calculated, but taken as 0.1 eV. The transitions between bands are smeared by 0.1 eV, and their lifetimes, which would smooth peaks and dips, are left out.", "A reflectance is a flat surface's at normal incidence, and the colour is that of its mirror reflection in daylight. They and ε are means over polarisations. The film is free-standing and has that mean ε, and the sunlight is AM1.5G. The sphere is far smaller than the wavelength, and a value for a range is a mean over photon energy.", "The lowest plasmon is taken as the first energy at which ε₁ rises through zero with an ε₂ under 2, or under 5 if that zero is sharp. The strongest peak of energy loss can lie far higher. Over 8 eV ε₁ often grazes zero, so the plasmon can be many eV wide, and another zero could have counted. Its energy hasn't been tested against measurement.", "The remaining notes are on the crystal's structure and ground state.", "r²SCAN puts the magnetic metals Cr, Fe and Co too low in energy beside many of their compounds, so one that has been made can seem unstable, most of all where that element is among its competing phases.", "In square sheets of Fe in tetrahedra, r²SCAN gives moments that are too large, and often a gap. Real crystals with such sheets are mostly metals, with smaller moments or, as in FeSe and LiFeAs, no magnetic order.", "r²SCAN can give a metal moments that are too large, or that the real one lacks, and can choose the wrong order."], "caution": "Some of these results are doubtful; see the notes after them.", "structure": {"origin_choice": 2, "cell": {"a": 3.607, "c": 5.548}, "sites": [["Fe", "2a", 0.75, 0.25, 0], ["Cu", "2c", 0.25, 0.25, 0.3516], ["P", "2c", 0.25, 0.25, 0.7591]], "relaxed_in": "r²SCAN", "starting_structure": "a guess, made by putting other elements into a known structure and scaling its cell"}, "values": {"unscreened_plasma_energy_of_free_electrons_eV": 1.9, "polarisation_of_plasmon_and_onset": "across c", "lowest_plasmon_eV": 20.01, "interband_onset_eV": null, "reflectance_percent": {"450 nm": 43, "550 nm": 55, "633 nm": 59, "650 nm": 59}, "permittivity_at_633_nm": {"ε1": -0.57, "ε2": 27}, "interband_ε2": {"0.5 eV": 25, "0.75 eV": 37, "1 eV": 36, "1.25 eV": 23, "1.5 eV": 29, "2 eV": 25, "3 eV": 13, "5 eV": 8.0}, "plasmonic_quality_−ε1/ε2_at_633_nm": 0.02, "colour_CIELAB": {"L*": 78, "a*": 1, "b*": 11, "C*": 11}, "sunlight_absorbed_by_an_opaque_piece_percent": 46, "daylight_through_a_10_nm_film_percent": 24, "width_of_hyperbolic_range_eV": null, "absorption_of_a_small_sphere_in_water_um2_per_um3": {"400 to 700 nm": 15, "700 to 1350 nm": 3.8}, "mean_interband_ε2_from_800_to_2500_nm": 31}, "ground_state": {"method": "r²SCAN", "program": "dft", "energy_above_hull_meV_per_atom": 114, "magnetic_order": "antiferromagnetic"}, "notes_on_the_results": {"notes": ["The free electrons' plasma energy is 1.90 eV (2.1 across c and 1.3 along c). The plasmon is given for light polarised across c, where the crystal conducts best. That polarisation's ε₁ first rises through zero at 0.25 eV, but with an ε₂ of 48 that is too damped to count as a plasmon. The lowest zero that is sharp, or has little loss, is the plasmon at 20.01 eV.", "Up to 8 eV, the mean ε₂ of the transitions between bands has local peaks of 39 at 0.8 eV and 30 at 1.6 eV. For light polarised across c, the ε₂ of the transitions between bands is already over 1 at 0.3 eV, the lowest energy that is looked at, so no onset is given. A clear window, in which it stays under 1 just above the plasmon, is looked for only where the plasmon lies under 5 eV.", "At 633 nm, by axis, ε is −0.85 + 27i across c and −0.01 + 25i along c. Depending on the polarisation, the reflectance runs from 57 to 61%, a contrast of 4 points.", "The absorption of a small sphere of it in water has no strong, clear peak between 0.5 and 5 eV, but rises to 47 μm² per μm³ by 5 eV. The sphere's plasmon needs ε₁ near −3.5 and a small ε₂.", "From 2.39 eV to 3.50 eV, ε₁ is negative for one polarisation and positive for another, and that is the widest of several such stretches. But to count as hyperbolic it has to be larger in size than ε₂ in both, and no such range is 0.05 eV wide. Within that stretch it comes nearest at 3.20 eV, where ε is −2.4 + 11i across c and 4.9 + 9.5i along c.", "r²SCAN puts the filled d bands of Cu too high, so any transitions from them begin too low, in a true metal by some tenths of an eV. These are the figures of the magnetic order that is given, and can change much with that order. The plasma energy and colour can be far off if the moments are false. Its magnetic order, with its orbitals, has less symmetry than the structure, and so adds to any difference between polarisations. Domains, or warmth, would average that part out.", "The order of its spins splits polarisations that the structure makes alike, so its contrast between polarisations and any hyperbolic range may owe something to that order, and aren't given as values.", "The remaining notes are on the crystal's structure and ground state.", "In its magnetic order, a distortion strains the crystal by up to 1.3%, which is averaged out in the structure that is given."]}, "run_times": {"this_property": ["r²SCAN single point with independent-particle optics (12 atoms, 588 k-points, 294-point k-mesh for the optics, 148 bands, k·p interpolation between the k-points, spin-polarised): 68 s on 16 vCPUs (AMD EPYC)."]}}